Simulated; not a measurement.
{"formula": "YNiAg", "space_group": "Cmcm", "property": "relaxed structure and formation energy", "method": {"name": "r²SCAN", "program": "dft", "known_error": "On alloys and other crystals with few anions or none in our tests, it missed measured formation enthalpies by 0.05 eV per atom and volumes by 1.5% on average. Its competing phases and elements may have used any of our builds. Put on one zero, their energies agreed within 0.13 meV per atom in nine of ten, but about one magnetic run in fifty ended in another state."}, "notes": ["A learned potential took the relaxation's first steps, and DFT finished it. No distortion of lower symmetry was looked for, except any that an order of spins or orbitals brings, so the crystal may be unstable against one.", "The hull is built from a list of measured and predicted phases of these elements, in the same method. Most of those were relaxed by a learned potential and then loosely by DFT, which in a few left the potential's cell as it was.", "In our tests the cohesive energies of 22 transition metals missed by 0.4 eV per atom on average, and a compound carries its elements' errors in proportion.", "The states at the Fermi level are averaged over about 0.1 eV.", "The formation energy is relative to hcp Y (ferromagnetic in r²SCAN, unlike the real metal; the moments lower that metal by about 40 meV per Y atom), ferromagnetic fcc Ni and fcc Ag.", "Our list of phases has no other structure of this formula, so none was compared."], "values": {"formation_energy_eV_per_atom": -0.343, "energy_above_hull_meV_per_atom": 1, "cohesive_energy_eV_per_atom": 4.22, "band_gap_eV": 0.0, "states_at_fermi_level_per_eV_per_atom": 0.67, "unenhanced_sommerfeld_coefficient_mJ_per_K2_per_mol_of_atoms": 1.58, "density_g_per_cm3": 7.44, "volume_Å3_per_atom": 19.02, "magnetic_order": "none", "dimensions_of_bonding": 3, "is_polar": false, "nearest_neighbours_Å": {"Ni–Ni": 2.32, "Ni–Ag": 2.75, "Y–Ni": 2.82}, "neighbours": {"Y": "6 Ni (4 at 2.82 and 2 at 2.97 Å), 5 Ag (1 at 3.13 and 4 at 3.16 Å) and 2 Y at 3.67 Å", "Ni": "2 Ni at 2.32 Å (110° apart), 1 Ag at 2.75 Å and 6 Y (4 at 2.82 and 2 at 2.97 Å)", "Ag": "1 Ni at 2.75 Å, 4 Ag at 2.98 Å and 5 Y (1 at 3.13 and 4 at 3.16 Å)"}, "lowest_mixture_of_other_formulas": [{"formula": "YAg2", "space_group": "I4/mmm", "share_of_atoms": 0.472, "formation_energy_eV_per_atom": -0.315, "structure_is_from": "the Materials Project"}, {"formula": "Y15Ni32", "space_group": "F-43m", "share_of_atoms": 0.435, "formation_energy_eV_per_atom": -0.371, "structure_is_from": "the Materials Project"}, {"formula": "Y2Ni2Ag", "space_group": "Cmmm", "share_of_atoms": 0.093, "formation_energy_eV_per_atom": -0.364, "structure_is_from": "Alexandria"}], "energy_above_that_mixture_meV_per_atom": 1}, "structure": {"cell": {"a": 3.67, "b": 16.428, "c": 3.785}, "sites": [["Y", "4c", 0, 0.1017, 0.25], ["Ni", "4c", 0, 0.4593, 0.25], ["Ag", "4c", 0, 0.292, 0.25]], "relaxed_in": "r²SCAN", "before_relaxation": {"source": "a calculated one from the Alexandria database", "space_group": "Cmcm", "cell": {"a": 3.654, "b": 16.569, "c": 3.863}, "sites": [["Y", "4c", 0, 0.1014, 0.25], ["Ni", "4c", 0, 0.4592, 0.25], ["Ag", "4c", 0, 0.2921, 0.25]]}}, "notes_on_the_results": {"notes": ["The relaxed crystal is itself among the listed phases, one from Alexandria.", "No lower state came from starting with parallel or opposed spins."]}, "run_times": {"relaxation_and_ground_state": ["The learned potential PET-OMat, first guess at the structure, which DFT may not use (6 atoms): 9 s on 4 vCPUs (AMD EPYC).", "r²SCAN single point, 14 runs: from 7 s (6 atoms, 336 k-points, light settings) to 31 s (12 atoms, 160 k-points, spin-polarised, light settings) on 4 vCPUs (AMD EPYC), summing to 3.8 min.", "r²SCAN single point, 4 runs (12 atoms, spin-polarised, light settings): from 13 s (168 k-points) to 22 s (192 k-points) on 16 vCPUs (AMD EPYC), summing to 69 s.", "r²SCAN relaxation (6 atoms, 360 k-points, 6 steps): 22 s on 4 vCPUs (AMD EPYC).", "r²SCAN single point with band energies (6 atoms, 432 k-points, bands at 334 k-points): 8 s on 16 vCPUs (AMD EPYC).", "Together these used 38 vCPU-minutes."]}}